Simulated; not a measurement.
{"formula": "Zr3InC", "space_group": "Cmcm", "property": "orbital make-up of the electronic states", "method": {"name": "r²SCAN, with Löwdin's projections of the states", "program": "our DFT code", "known_error": "In our tests on 61 crystals, our DFT code and VASP agreed within 0.05 eV on a centre and 1 point on a share nine times in ten, but another choice of orbitals often changes a share by 10 to 60% of itself, and typically moves a centre by 0.1 eV, or by 0.3 for an early metal's d and 0.7 for a metal's p."}, "notes": ["Our DFT code projects the states on free atoms' orbitals, made orthogonal by Löwdin's method, and our own script averages over energy, so counts and shares are approximate.", "A shell's centre is the mean energy of the middle 80% of its filled states, over all its element's atoms, and its marks are the means around their 10% and 90% points. Its count includes its share of the bonds, so a formally empty shell has one too.", "Energies are from the Fermi level, and states are counted down to −17 eV. A shell may have gaps between its marks, so its centre is a mean and needn't be a level. Weight in a distant band can pull a mark far out, and the centre too.", "Densities of states are of both spins, and are converged to about 5%, except beside narrow peaks and in dips. Those at the Fermi level are averaged over about 0.1 eV, so beside a steep edge they take in its tail.", "The rest of the states lies in shells that aren't named, such as most elements' outer s, or in no orbital, as between the atoms. Most metals' empty p shells aren't projected on, so their neighbours' counts and shares take in part of that weight.", "These states are calculated without spin–orbit coupling, which would split In 5p."], "caution": "The crystal's structure or ground state is in some doubt; see the notes after the results.", "values": {"filled_shells": {"Zr 4d": {"electrons_per_atom": 2.9, "centre_eV": -1.94, "lower_mark_eV": null, "upper_mark_eV": -0.3}, "In 5s": {"electrons_per_atom": 1.2, "centre_eV": -5.9, "lower_mark_eV": -7.1, "upper_mark_eV": -3.1}, "In 5p": {"electrons_per_atom": 2.5, "centre_eV": -1.96, "lower_mark_eV": -4.7, "upper_mark_eV": -0.7}, "C 2p": {"electrons_per_atom": 3.3, "centre_eV": -3.14, "lower_mark_eV": -4.2, "upper_mark_eV": -1.9}}, "states_at_the_fermi_level_per_eV_per_atom": 0.61, "mean_states_per_eV_per_atom_in_ranges_from_the_fermi_level": {"−1.5 to 0 eV": 0.73, "−0.3 to 0 eV": 0.62, "0 to 0.3 eV": 0.55, "0 to 1.5 eV": 0.53}, "shares_at_the_fermi_level_percent": {"Zr 4d": 84, "In 5p": 8, "C 2p": 2, "In 5s": 1, "the rest": 6}, "states_at_the_fermi_level_per_eV_per_atom_of_its_element": {"Zr 4d": 0.85, "In 5s": 0.028, "In 5p": 0.24, "C 2p": 0.065}}, "structure": {"cell": {"a": 3.431, "b": 12.003, "c": 9.305}, "sites": [["Zr", "4c", 0, 0.0355, 0.25], ["Zr", "8f", 0, 0.3765, 0.0387], ["In", "4c", 0, 0.7479, 0.25], ["C", "4a", 0, 0, 0]], "relaxed_in": "r²SCAN", "starting_structure": "a calculated one from the Alexandria database"}, "ground_state": {"method": "r²SCAN", "program": "our DFT code", "energy_above_hull_meV_per_atom": 0, "magnetic_order": "none"}, "notes_on_the_results": {"notes": ["Part of Zr 4d lies far down, among the s bands, which pull its lower mark down to −5.8 eV, so that isn't given as a value.", "Within 1.5 eV of the Fermi level the density of states, per eV and atom and averaged over about 0.1 eV, is highest (1.00) at the lower end of that range. Within 1.5 eV of the Fermi level it is lowest (0.45) at +1.15 eV.", "The remaining notes are on the crystal's structure and ground state.", "Learned potentials relaxed some other structures of this formula and put them higher, and DFT didn't calculate them, so one may still be lower."]}, "run_times": {"this_property": ["Our DFT code, r²SCAN single point with density of states (10 atoms, 484 k-points, 2,800-point k-mesh for the density of states): 34 s on 16 vCPUs (AMD EPYC)."]}}